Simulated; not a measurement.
{"formula": "TaFe4In", "space_group": "F-43m", "property": "band gap", "method": {"name": "HSE06, without phonons or spin–orbit coupling", "program": "dft", "known_error": "In our tests HSE06 closed several narrow gaps, of up to 0.3 eV, and an optical one of 0.75 eV. A zero can also be false where the real crystal has a lower symmetry."}, "notes": ["The remaining notes are on the crystal's structure and ground state.", "r²SCAN puts the magnetic metals Cr, Fe and Co too low in energy beside many of their compounds, so one that has been made can seem unstable, most of all where that element is among its competing phases.", "The magnetic orders were compared without spin–orbit coupling, which is strong on Ta, and can change which is lowest.", "r²SCAN can give a metal moments that are too large, or that the real one lacks, and can choose the wrong order."], "values": {"band_gap_eV": 0.0}, "structure": {"cell": {"a": 6.918}, "sites": [["Ta", "4a", 0, 0, 0], ["Fe", "16e", 0.6253, 0.6253, 0.6253], ["In", "4c", 0.25, 0.25, 0.25]], "relaxed_in": "r²SCAN", "starting_structure": "a calculated one from the Alexandria database"}, "ground_state": {"method": "r²SCAN", "program": "dft", "energy_above_hull_meV_per_atom": 36, "band_gap_eV": 0.0, "band_gap_with_spin_orbit_eV": 0.0, "magnetic_order": "ferrimagnetic"}, "notes_on_the_results": {"notes": ["Neither spin has a gap at the Fermi level in HSE06."]}, "run_times": {"this_property": ["HSE06 single point with band energies (6 atoms, 6×6×6 k-mesh, bands at 10 k-points, spin-polarised): 57 s on 16 vCPUs (AMD EPYC).", "HSE06 single point (6 atoms, 6×6×6 k-mesh, spin-polarised): 28 s on 16 vCPUs (AMD EPYC).", "Together these used 23 vCPU-minutes."]}}